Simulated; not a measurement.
{"formula": "Y2CoZn3", "space_group": "Cm", "property": "magnetic ground state among collinear orders", "method": {"name": "r²SCAN", "program": "dft", "known_error": "On metals of V to Ni other than oxides and halides in our tests, it told rightly whether a magnet has a net moment or is an antiferromagnet in 82 of 96, made strong magnets' net moments 14% too large on average, and gave moments to 13 of 22 that have no magnetic order. Its competing phases and elements may have used any of our builds. Put on one zero, their energies agreed within 0.13 meV per atom in nine of ten, but about one magnetic run in fifty ended in another state."}, "notes": ["The moments are spins alone, and a site's is that within a sphere whose radius is about 0.4 of its atom's shortest bond.", "A label such as Y2 counts that element's sites, in the structure's order.", "r²SCAN puts the magnetic metals Cr, Fe and Co too low in energy beside many of their compounds, so one that has been made can seem unstable, most of all where that element is among its competing phases.", "Plain r²SCAN's moments in the antiferromagnetic metals that we tested were about right where the measured ones are large, but 1 to 2 μB too high where those are about 2 μB or less. Plain r²SCAN also gives moments, small or large, to many metals that have no magnetic order."], "caution": "Some of these results are doubtful; see the notes after them.", "structure": {"cell": {"a": 10.172, "b": 4.331, "c": 7.073, "beta": 132.58}, "sites": [["Y", "2a", 0, 0, 0], ["Y", "2a", 0.0818, 0, 0.5856], ["Co", "2a", 0.384, 0, 0.5977], ["Zn", "2a", 0.3775, 0, 0.1832], ["Zn", "2a", 0.7061, 0, 0.0095], ["Zn", "2a", 0.7124, 0, 0.4111]], "relaxed_in": "r²SCAN", "starting_structure": "a calculated one from the Alexandria database"}, "values": {"magnetic_order": "antiferromagnetic", "kind_of_order_is_decided_in_this_method": true, "net_moment_μB_per_formula_unit": 0.0, "site_moments_μB": {"Y2": [0.1, -0.1], "Co": [1.71, -1.71]}, "list_of_orders": [{"order": "the ground state's order (spins opposed in none of the Co–Co pairs at 4.33 Å, none at 5.52 Å, all at 5.67 Å and all at 7.08 Å)", "energy_meV_per_magnetic_atom": -6.0}, {"order": "parallel spins", "energy_meV_per_magnetic_atom": 0}, {"order": "spins opposed in none of the Co–Co pairs at 4.33 Å, half at 5.52 Å, none at 5.67 Å and half at 7.08 Å", "energy_meV_per_magnetic_atom": 10.8}, {"order": "spins opposed in none of the Co–Co pairs at 4.33 Å, all at 5.52 Å, none at 5.67 Å and all at 7.08 Å", "energy_meV_per_magnetic_atom": 17.6}, {"order": "spins opposed in all of the Co–Co pairs at 4.33 Å, half at 5.52 Å, half at 5.67 Å and all at 7.08 Å", "energy_meV_per_magnetic_atom": 18.8}]}, "ground_state": {"method": "r²SCAN", "program": "dft", "energy_above_hull_meV_per_atom": 89}, "notes_on_the_results": {"notes": ["By their coarse meshes of k-points, the list's energies can be several meV off.", "Spins are parallel out to 5.53 Å, and opposed in all of the Co–Co pairs at 5.65 Å and in all at 7.07 Å. The spins form alternating (001) layers, 5.2 Å apart.", "This is the lowest state found from eight collinear starts. The list's distances and energies, per Co, are from rougher runs with fewer k-points, on the structure relaxed from parallel spins. With the two compared states relaxed and with the full k-points, this state lies 5.7 meV per Co below parallel spins. The list leaves out further states, from +18.4 up."]}}